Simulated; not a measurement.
{"material": "P4/mmm BaNb₄O₆(001) on Pm-3m MgAg(100)", "family": "joints between two conductors", "design": {"substrate": "MgAg", "film": "BaNb4O6", "fit": 1}, "method": "One abrupt interface between two stoichiometric slabs in vacuum, at 0 K, with the film strained to the substrate. Indices are on the axes of each space group's standard setting. Each crystal was relaxed beforehand in r²SCAN+rVV10 in VASP. The learned potential PET-MAD ranked its faces and endings, and with D3 chose the arrangement, and but for magnetic metals and some other magnets set the film's thinning and inner displacements and each slab's far face, which DFT holds as they are. r²SCAN+rVV10 in our DFT code (PAW, 480 eV, dipole correction) relaxed up to 6 Å on each side of the interface, and the same atoms of each slab alone, for up to three pairs of endings. The values are those of the pair with the highest work of separation less the cost of its two cuts, which is the potential's less what the bare slabs gain in DFT.", "check_against_measurements": {"summary": "The works were compared with published values for 30 pairs. The 6 pairs of solid elements, whose values rest on estimated surface energies, were 0.27 J/m² off (root mean square), but the 24 of a metal on a carbide, nitride or boride, mostly measured as liquid drops and then raised by 28% (the median by which the solid metals' calculated surface energies exceed their liquids' measured surface tensions), were 1.3 J/m² too high on average, and their differences hardly beat predicting none (1.15 against 1.26 J/m²). The work functions of 41 faces, nearly all of elements, were 0.31 eV off, and 0.11 eV too low on average. Works between other compounds, and the distance, are unchecked. About a fifth of the library was added after this comparison: most of its magnets, ordered alloys and semimetals, every crystal of over 24 atoms, and those with Pr, Nd or a noble gas.", "properties": {"work of separation": {"bar": "missed, with an error in a change of 1.18 J/m², against a bar of 0.45 and 1.44 for predicting no change", "least_change_taken_as_resolved": "1.45 J/m²"}, "contact potential": {"bar": "missed, with an error in a change of 0.41 eV, against a bar of 0.30 and 0.82 for predicting no change", "least_change_taken_as_resolved": "0.45 eV"}}}, "warnings": ["Nothing tests how far the two crystals would react in time, or whether this interface could be grown. Other faces, endings or oxygen contents can give very different values."], "substrate": {"formula": "MgAg", "space_group": "Pm-3m", "lattice_lengths_A": [3.286, 3.286, 3.286], "face": "(100)", "cells_in_the_ending": 1, "outer_planes_before_relaxing": "Mg, Ag at 1.6 Å", "on_the_relaxed_bare_face": "each element's outermost atom lies at a depth of 0.0 Å for Mg and 1.5 Å for Ag", "bare_work_function_eV": 3.56}, "film": {"formula": "BaNb4O6", "space_group": "P4/mmm", "lattice_lengths_A": [4.181, 4.181, 8.195], "face": "(001)", "cells_in_the_ending": 1, "outer_planes_before_relaxing": "NbO₂, Nb₂O at 2.1 Å", "on_the_relaxed_bare_face": "each element's outermost atom lies at a depth of 0.0 Å for O, 0.1 Å for Nb and 6.2 Å for Ba", "note": "The lattice lengths are the unstrained crystal's, and the bare levels the strained film's.", "bare_work_function_eV": 3.1}, "fit": "5 cells of BaNb₄O₆(001) on 8 of MgAg(100), with [2-10] along [011], in 86.4 Å² and 174 atoms; the film is strained by −0.6% and −0.6% in the plane and +0.5% along its normal", "values": {"work_of_separation_J_per_m2": 1.25, "shortest_distance_across_A": 2.1, "contact_potential_eV": -0.46}, "standard_errors": {}, "definitions": {"work_of_separation_J_per_m2": "The energy to part the interface into two relaxed slabs, with the film still strained.", "shortest_distance_across_A": "The shortest distance between an atom of the substrate and one of the film.", "contact_potential_eV": "The film's work function less the substrate's, on the bare faces that join."}, "search": ["the learned potential PET-MAD, with D3's dispersion, relaxed 32 placings of 4 pairs of endings, and has a work of separation of 1.59 J/m² for this one", "MgAg ends, before relaxing and in one cell of its face, in Mg, Ag at 1.6 Å", "BaNb₄O₆ ends, before relaxing and in one cell of its face, in NbO₂, Nb₂O at 2.1 Å"], "other_endings": ["in the same DFT with MgAg ending in Ag, Mg at 1.6 Å, which ranks 0.21 J/m² behind: contact potential −1.18 eV and work of separation 1.02 J/m², with a bare work function of 4.28 eV for MgAg and O–Ag nearest across (its joined cell's furthest atom, of Ag, moved 0.37 Å)", "in the same DFT with MgAg ending in Ag, Mg at 1.6 Å and BaNb₄O₆ ending in BaO, NbO₂ at 2.0 Å, which ranks 0.37 J/m² behind: contact potential −3.16 eV and work of separation 0.87 J/m², with a bare work function of 4.28 eV for MgAg, a bare work function of 1.12 eV for BaNb₄O₆ and O–Ag nearest across (its joined cell's furthest atom, of Ag, moved 0.51 Å)"], "bonding": "shortest distance across 2.10 Å (O–Mg, the film's atom first); contacts within 1.17 times their covalent radii and 0.7 Å of both atoms' shortest: O–Mg 11.6 per nm² at 2.10–2.24 Å, Nb–Mg 5.8 per nm² at 2.80–2.82 Å, Nb–Ag 4.6 per nm² at 3.43–3.44 Å", "structure": {"cell_A": [[6.572, 6.572, 0.0], [-6.572, 6.572, 0.0], [0.0, 0.0, 40.96]], "symbols": "Ag Mg Ag Mg Ag Mg Ag Mg Ag Mg Ag Mg Ag Mg Ag Mg Ag Mg Ag Mg Ag Mg Ag Mg Ag Mg Ag Mg Ag Mg Ag Mg Ag Mg Ag Mg Ag Mg Ag Mg Ag Mg Ag Mg Ag Mg Ag Mg Ag Mg Ag Mg Ag Mg Ag Mg Ag Mg Ag Mg Ag Mg Ag Mg Ba O O O Nb Nb Nb O Nb O O Ba O O O Nb Nb Nb O Nb O O Ba O O O Nb Nb Nb O Nb O O Ba O O O Nb Nb Nb O Nb O O Ba O O O Nb Nb Nb O Nb O O Ba O O O Nb Nb Nb O Nb O O Ba O O O Nb Nb Nb O Nb O O Ba O O O Nb Nb Nb O Nb O O Ba O O O Nb Nb Nb O Nb O O Ba O O O Nb Nb Nb O Nb O O", "substrate_atoms": 64, "positions_from_the_learned_potential_A": [[-1.64, 4.93, 6.59], [3.28, 9.86, 8.14], [-1.64, 4.93, 9.8], [3.29, 9.86, 11.42], [-1.64, 4.93, 13.06], [3.17, 9.79, 14.76], [-1.76, 4.95, 16.13], [-2.84, 3.13, 18.05], [-1.64, 8.21, 6.59], [-3.29, 6.57, 8.14], [-1.64, 8.22, 9.8], [-3.29, 6.57, 11.42], [-1.64, 8.21, 13.06], [-3.28, 6.57, 14.62], [-1.66, 8.46, 16.74], [-3.27, 6.58, 17.81], [1.64, 1.64, 6.59], [6.57, 6.57, 8.14], [1.64, 1.64, 9.8], [0.0, 0.0, 11.42], [1.64, 1.64, 13.06], [0.07, 13.02, 14.75], [-4.81, 8.19, 16.14], [0.18, 0.43, 18.07], [1.64, 4.93, 6.59], [-0.0, 3.28, 8.14], [1.64, 4.93, 9.8], [-0.0, 3.29, 11.42], [1.64, 4.93, 13.06], [-0.0, 3.28, 14.45], [1.66, 5.04, 16.12], [-0.0, 3.27, 17.17], [1.64, 8.21, 6.59], [-0.0, 6.57, 8.14], [1.64, 8.22, 9.8], [-0.0, 6.57, 11.42], [1.64, 8.21, 13.06], [-0.06, 6.7, 14.75], [1.39, 8.21, 16.75], [-0.15, 6.11, 18.03], [1.64, 11.5, 6.59], [-0.0, 9.86, 8.14], [1.64, 11.5, 9.8], [-0.0, 9.86, 11.42], [1.64, 11.5, 13.06], [0.0, 9.86, 14.81], [1.66, 11.27, 16.75], [-0.02, 9.88, 18.87], [4.93, 4.93, 6.59], [3.28, 3.28, 8.14], [4.93, 4.93, 9.8], [3.29, 3.29, 11.42], [4.93, 4.93, 13.06], [-3.16, 9.91, 14.75], [-1.42, 11.53, 16.74], [2.83, 3.46, 18.05], [4.93, 8.21, 6.59], [3.28, 6.57, 8.14], [4.93, 8.22, 9.8], [3.29, 6.57, 11.42], [4.93, 8.21, 13.06], [3.29, 6.57, 14.62], [4.91, 8.09, 16.14], [3.27, 6.58, 17.81], [-0.02, 9.88, 34.27], [1.29, 7.24, 34.37], [1.95, 9.22, 32.41], [-0.68, 7.9, 32.41], [1.29, 7.25, 32.32], [1.95, 9.22, 30.27], [-0.68, 7.9, 30.27], [-0.02, 9.87, 30.3], [1.29, 7.25, 28.25], [1.95, 9.22, 28.16], [-0.68, 7.9, 28.16], [-0.02, 9.88, 26.16], [1.29, 7.25, 26.16], [1.95, 9.22, 24.19], [-0.68, 7.9, 24.2], [1.29, 7.24, 24.1], [1.95, 9.22, 22.1], [-0.68, 7.9, 22.1], [-0.02, 9.87, 22.14], [1.35, 7.32, 20.08], [1.85, 9.3, 19.97], [-0.59, 8.01, 19.97], [3.92, 8.56, 34.27], [5.23, 5.93, 34.37], [-0.68, 1.33, 32.41], [3.26, 6.59, 32.41], [5.24, 5.93, 32.32], [-0.68, 1.33, 30.27], [3.27, 6.59, 30.27], [3.92, 8.56, 30.3], [5.24, 5.93, 28.25], [-0.68, 1.33, 28.16], [3.26, 6.59, 28.16], [3.92, 8.56, 26.16], [5.24, 5.93, 26.16], [-0.68, 1.34, 24.14], [3.26, 6.59, 24.15], [5.24, 5.94, 24.1], [-0.67, 1.35, 22.0], [3.27, 6.59, 22.04], [3.93, 8.56, 22.09], [5.18, 5.86, 20.09], [-0.55, 1.23, 19.89], [3.26, 6.59, 19.88], [-1.34, 5.93, 34.27], [-0.02, 3.3, 34.37], [0.63, 5.27, 32.41], [-1.99, 3.96, 32.41], [-0.02, 3.3, 32.32], [0.64, 5.27, 30.27], [-1.99, 3.96, 30.27], [-1.34, 5.93, 30.3], [-0.02, 3.3, 28.25], [0.64, 5.28, 28.16], [-1.99, 3.96, 28.16], [-1.34, 5.93, 26.16], [-0.02, 3.3, 26.16], [0.64, 5.27, 24.14], [-1.99, 3.96, 24.14], [-0.02, 3.3, 24.07], [0.62, 5.25, 22.0], [-1.97, 3.95, 22.0], [-1.34, 5.93, 22.09], [-0.02, 3.31, 20.0], [0.51, 5.37, 19.89], [-2.09, 3.83, 19.89], [2.61, 4.62, 34.27], [-2.65, 8.56, 34.37], [-1.99, 10.53, 32.41], [1.95, 2.64, 32.41], [-2.65, 8.56, 32.32], [-1.99, 10.53, 30.27], [1.95, 2.64, 30.27], [2.61, 4.62, 30.3], [-2.65, 8.56, 28.25], [-1.99, 10.53, 28.16], [1.95, 2.65, 28.16], [2.61, 4.62, 26.16], [-2.65, 8.56, 26.16], [-2.0, 10.54, 24.19], [1.95, 2.65, 24.14], [-2.66, 8.56, 24.1], [-1.99, 10.53, 22.1], [1.93, 2.66, 22.0], [2.6, 4.62, 22.09], [-2.57, 8.51, 20.09], [-1.9, 10.45, 19.97], [2.05, 2.77, 19.89], [-5.28, 7.25, 34.27], [-3.97, 4.61, 34.37], [-3.31, 6.59, 32.41], [0.64, 11.84, 32.41], [-3.96, 4.62, 32.32], [-3.31, 6.59, 30.27], [0.64, 11.84, 30.27], [-5.28, 7.24, 30.3], [-3.96, 4.62, 28.25], [-3.31, 6.59, 28.16], [0.63, 11.85, 28.16], [-5.28, 7.25, 26.16], [-3.96, 4.62, 26.16], [-3.31, 6.59, 24.14], [0.64, 11.85, 24.19], [-3.95, 4.62, 24.1], [-3.31, 6.58, 22.03], [0.64, 11.85, 22.1], [-5.28, 7.25, 22.09], [-4.04, 4.67, 20.08], [-3.3, 6.59, 19.88], [0.55, 11.75, 19.96]], "relaxed_positions_A": [[-1.64, 4.93, 6.59], [3.28, 9.86, 8.14], [-1.64, 4.93, 9.8], [3.29, 9.86, 11.42], [-1.64, 4.93, 13.06], [3.15, 9.82, 14.74], [-1.73, 4.98, 16.1], [-2.82, 3.18, 18.01], [-1.64, 8.21, 6.59], [-3.29, 6.57, 8.14], [-1.64, 8.22, 9.8], [-3.29, 6.57, 11.42], [-1.64, 8.21, 13.06], [-3.29, 6.57, 14.61], [-1.59, 8.45, 16.79], [-3.28, 6.58, 17.81], [1.64, 1.64, 6.59], [6.57, 6.57, 8.14], [1.64, 1.64, 9.8], [0.0, 0.0, 11.42], [1.64, 1.64, 13.06], [0.04, 13.02, 14.74], [-4.84, 8.17, 16.11], [0.13, 0.46, 18.02], [1.64, 4.93, 6.59], [-0.0, 3.28, 8.14], [1.64, 4.93, 9.8], [0.0, 3.29, 11.42], [1.64, 4.93, 13.06], [-0.0, 3.28, 14.46], [1.69, 5.01, 16.1], [-0.0, 3.28, 17.19], [1.64, 8.21, 6.59], [-0.0, 6.57, 8.14], [1.64, 8.22, 9.8], [0.0, 6.57, 11.42], [1.64, 8.21, 13.06], [-0.04, 6.71, 14.74], [1.41, 8.29, 16.79], [-0.11, 6.1, 17.99], [1.64, 11.5, 6.59], [-0.0, 9.86, 8.14], [1.64, 11.5, 9.8], [0.0, 9.86, 11.42], [1.64, 11.5, 13.06], [-0.0, 9.86, 14.78], [1.59, 11.29, 16.78], [-0.02, 9.88, 18.89], [4.93, 4.93, 6.59], [3.28, 3.28, 8.14], [4.93, 4.93, 9.8], [3.29, 3.29, 11.42], [4.93, 4.93, 13.06], [-3.15, 9.89, 14.73], [-1.43, 11.46, 16.78], [2.81, 3.42, 18.01], [4.93, 8.21, 6.59], [3.28, 6.57, 8.14], [4.93, 8.22, 9.8], [3.29, 6.57, 11.42], [4.93, 8.21, 13.06], [3.28, 6.57, 14.61], [4.88, 8.11, 16.11], [3.27, 6.58, 17.81], [-0.02, 9.88, 34.3], [1.29, 7.24, 34.39], [1.95, 9.22, 32.44], [-0.68, 7.9, 32.44], [1.29, 7.25, 32.35], [1.95, 9.21, 30.3], [-0.67, 7.9, 30.3], [-0.02, 9.87, 30.33], [1.29, 7.25, 28.28], [1.95, 9.22, 28.19], [-0.68, 7.9, 28.19], [-0.02, 9.87, 26.19], [1.3, 7.24, 26.19], [1.96, 9.21, 24.21], [-0.68, 7.89, 24.21], [1.29, 7.23, 24.1], [1.96, 9.22, 22.12], [-0.68, 7.9, 22.12], [-0.02, 9.87, 22.13], [1.34, 7.31, 20.08], [1.83, 9.3, 20.0], [-0.6, 8.03, 20.01], [3.92, 8.56, 34.3], [5.24, 5.93, 34.39], [-0.68, 1.33, 32.44], [3.27, 6.59, 32.44], [5.24, 5.93, 32.35], [-0.68, 1.33, 30.3], [3.27, 6.59, 30.3], [3.92, 8.56, 30.33], [5.24, 5.93, 28.28], [-0.68, 1.33, 28.19], [3.27, 6.59, 28.19], [3.92, 8.56, 26.19], [5.24, 5.93, 26.19], [-0.67, 1.34, 24.14], [3.27, 6.59, 24.16], [5.24, 5.94, 24.1], [-0.67, 1.33, 22.02], [3.27, 6.59, 22.06], [3.93, 8.56, 22.06], [5.18, 5.87, 20.08], [-0.54, 1.23, 19.91], [3.27, 6.59, 19.91], [-1.33, 5.93, 34.3], [-0.02, 3.3, 34.39], [0.64, 5.27, 32.44], [-1.99, 3.96, 32.44], [-0.02, 3.3, 32.35], [0.64, 5.27, 30.3], [-1.99, 3.96, 30.3], [-1.33, 5.93, 30.33], [-0.02, 3.3, 28.28], [0.64, 5.27, 28.19], [-1.99, 3.96, 28.19], [-1.33, 5.93, 26.19], [-0.02, 3.3, 26.19], [0.63, 5.27, 24.14], [-1.98, 3.96, 24.14], [-0.02, 3.3, 24.08], [0.64, 5.27, 22.02], [-1.99, 3.96, 22.02], [-1.34, 5.93, 22.06], [-0.02, 3.3, 19.99], [0.51, 5.37, 19.91], [-2.09, 3.82, 19.91], [2.61, 4.62, 34.3], [-2.65, 8.56, 34.39], [-1.99, 10.53, 32.44], [1.95, 2.64, 32.44], [-2.65, 8.56, 32.35], [-1.99, 10.53, 30.3], [1.95, 2.64, 30.3], [2.61, 4.61, 30.33], [-2.65, 8.56, 28.28], [-1.99, 10.53, 28.19], [1.95, 2.64, 28.19], [2.61, 4.62, 26.19], [-2.65, 8.56, 26.19], [-2.0, 10.54, 24.21], [1.95, 2.65, 24.14], [-2.66, 8.56, 24.1], [-2.0, 10.53, 22.12], [1.95, 2.65, 22.02], [2.61, 4.62, 22.06], [-2.59, 8.51, 20.08], [-1.87, 10.45, 20.0], [2.05, 2.77, 19.91], [-5.28, 7.25, 34.3], [-3.96, 4.61, 34.39], [-3.31, 6.59, 32.44], [0.64, 11.84, 32.44], [-3.96, 4.62, 32.35], [-3.31, 6.59, 30.3], [0.64, 11.84, 30.3], [-5.28, 7.24, 30.33], [-3.96, 4.62, 28.28], [-3.31, 6.59, 28.19], [0.64, 11.85, 28.19], [-5.28, 7.25, 26.19], [-3.96, 4.62, 26.19], [-3.31, 6.59, 24.16], [0.64, 11.86, 24.21], [-3.95, 4.61, 24.1], [-3.3, 6.59, 22.06], [0.64, 11.85, 22.12], [-5.27, 7.25, 22.06], [-4.02, 4.67, 20.07], [-3.3, 6.59, 19.91], [0.56, 11.73, 20.0]], "largest_force_eV_per_A": 0.029}, "run_times": ["structure search with the learned potential PET-MAD and D3 (174 atoms): 219 s on 16 vCPUs (Intel Xeon).", "r²SCAN+rVV10 relaxation of a slab in our DFT code, 7 runs (64 to 174 atoms): 43 to 774 s each on 16 vCPUs (AMD EPYC, Intel Xeon).", "r²SCAN+rVV10 single point of a slab in our DFT code, 7 runs (64 to 174 atoms): 49 to 634 s each on 16 vCPUs (AMD EPYC, Intel Xeon)."]}